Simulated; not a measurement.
{"formula": "Sc4BiSb3", "space_group": "I4/mmm", "property": "vacancy", "of": {"defect": "Sc vacancy", "site": ["Sc", "4c", 0, 0.5, 0], "charge": 0}, "method": {"name": "r²SCAN+rVV10 supercell, relaxed in a fixed cell", "program": "dft", "known_error": "In 25 pure metals the vacancy's energy was 0.3 eV from the measured one on average and up to 1.1 eV off; no alloy or metallic compound was checked, and of magnetic compounds only two oxides, whose O vacancies were 0.3 and 0.9 eV too high."}, "notes": ["It is in a supercell of 48 atoms that repeats every 11.0 Å.", "In the compound the chemical potential of Sc is at most its element's, and wherever it is lower, the vacancy costs less by as much.", "An element's sites are numbered in the order in which the structure lists them.", "The values leave out spin–orbit coupling."], "caution": "Some of these results are doubtful; see the notes after them.", "structure": {"cell": {"a": 5.892, "c": 11.774}, "sites": [["Sc", "4c", 0, 0.5, 0], ["Sc", "4e", 0, 0, 0.2529], ["Bi", "2a", 0, 0, 0], ["Sb", "2b", 0, 0, 0.5], ["Sb", "4d", 0, 0.5, 0.25]], "relaxed_in": "r²SCAN+rVV10", "starting_structure": "a calculated one from the Alexandria database"}, "values": {"formation_energy_with_its_atom_put_in_its_element_eV": 3.8, "the_same_with_no_atom_moved_eV": 3.9, "element_as": "hcp Sc (space group P6_3/mmc, ferromagnetic in r²SCAN+rVV10, unlike the real metal; the moments lower that metal by about 40 meV per Sc atom)", "change_of_net_moment_muB": 0.0}, "ground_state": {"method": "r²SCAN+rVV10", "program": "dft", "energy_above_hull_meV_per_atom": 5, "magnetic_order": "none"}, "notes_on_the_results": {"notes": ["Of the sites that DFT relaxed, the cheapest is Sc1. The energy with no atom moved is rough, since it adds the gain by relaxing as found on the relaxation's coarser k-points.", "Relaxing moves the nearest atoms: 4 Sb by 0.01 Å inwards; 2 Bi by 0.13 Å inwards.", "The defect shifts the Fermi level of so small a cell, so the energy can lie 0.5 eV above a lone defect's.", "The final run's finer k-points lowered the vacancy's energy by 0.14 eV, which is included. A learned potential (PET-OMat) gave DFT its first guesses, and found no other low minimum by pushing the atoms around this vacancy. Also relaxed: Sc2, 0.14 eV higher (its largest move is Bi's 0.11 Å)."]}, "run_times": {"this_property": ["The learned potential PET-OMat, relaxations of a supercell with a vacancy (47 atoms, 2 defect positions): 27 s on 16 vCPUs (Intel Xeon).", "r²SCAN+rVV10 relaxation in a fixed cell, 3 runs (12 k-points, 4 steps): from 30 s to 34 s (both of those: 47 atoms) on 16 vCPUs (AMD EPYC), summing to 94 s.", "r²SCAN+rVV10 single point, 9 runs: from 19 s (47 atoms, 12 k-points) to 3.1 min (47 atoms, 140 k-points) on 16 vCPUs (AMD EPYC), summing to 8.6 min.", "r²SCAN+rVV10 single point (8 atoms, 72 k-points): 17 s on 4 vCPUs (AMD EPYC).", "Together these used 2.9 vCPU-hours.", "Its runs, timed or not, include those on the perfect crystal, but not any shared ones behind its element's energy."]}}